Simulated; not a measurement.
{"formula": "Sc6TaO12", "space_group": "R-3", "property": "plasma frequency and Fermi velocity", "method": {"name": "r²SCAN", "program": "The DFT code and BoltzTraP2 26.3.1", "known_error": "In our tests on 28 metals, its plasma frequencies missed the measured ones by 13% in the median and were mostly too high, most of all in the magnets Fe and FeSn, at 1.7 and 2.6 times the measured."}, "notes": ["BoltzTraP2 interpolated the bands from 426 irreducible k-points. The sums over the Fermi surface are at 300 K, without spin–orbit coupling. The plasma frequency is Drude's, unscreened. All electrons are taken to have one mean free path λ, which isn't calculated. Correlations that make electrons heavier are left out.", "These are the figures of the magnetic order that is given, and can change much with that order.", "The remaining notes are on the crystal's structure and ground state.", "Without a U, r²SCAN can turn an insulating oxide or halide with moments into a metal.", "r²SCAN can give a metal moments that are too large, or that the real one lacks, and can choose the wrong order."], "caution": "The crystal's structure or ground state is in some doubt; see the notes after the results.", "values": {"plasma_frequency_eV": 0.92, "rms_fermi_velocity_1e5_m_per_s": 0.94, "resistivity_times_mean_free_path_1e-16_ohm_m2": 59.7, "lowest_plasma_frequency_eV": 0.88, "highest_plasma_frequency_eV": 0.94, "resistivity_times_mean_free_path_along_best_axis_1e-16_ohm_m2": 56.4, "resistivity_times_mean_free_path_along_worst_axis_1e-16_ohm_m2": 67.6, "spin_polarisation_of_current_percent": -97}, "structure": {"cell": {"a": 9.285, "c": 8.728}, "sites": [["Sc", "18f", 0.035, 0.2513, 0.642], ["Ta", "3a", 0, 0, 0], ["O", "18f", 0.0257, 0.1928, 0.8801], ["O", "18f", 0.0258, 0.2146, 0.394]], "relaxed_in": "r²SCAN", "starting_structure": "a calculated one from the Alexandria database"}, "ground_state": {"method": "r²SCAN", "program": "dft", "energy_above_hull_meV_per_atom": 67, "magnetic_order": "ferromagnetic", "kind_of_order_is_decided_in_this_method": false}, "notes_on_the_results": {"notes": ["The plasma frequency is 0.94 eV in the ab plane and 0.88 along c, with a root mean square of 0.92.", "The resistivity times λ is 56.4 × 10⁻¹⁶ Ω m² in the ab plane and 67.6 along c, with a harmonic mean of 59.7.", "The mean plasma frequency is 0.12 eV for the majority spin and 0.91 eV for the minority spin, which add in squares. In these sums the two spins have 0.01 and 0.41 states per eV and atom, with root-mean-square velocities of 0.77 and 0.94 × 10⁵ m/s. With one relaxation time, the current's spin polarisation is 97%, in favour of the minority spin.", "The remaining notes are on the crystal's structure and ground state.", "The magnetic order is undecided, since no order with opposed spins was tried.", "The ground state's Fermi level lies about 0.2 eV below a gap of about 4.5 eV, with 1 hole between them for every 19 atoms."]}, "run_times": {"this_property": ["r²SCAN single point with band energies, 5 runs (19 atoms, 8×8×8 k-mesh, spin-polarised): from 22 s (bands at 59 k-points) to 49 s (bands at 426 k-points) on 16 vCPUs (AMD EPYC), summing to 3.2 min.", "BoltzTraP2, band interpolation and Boltzmann transport, 3 runs (19 atoms, 13 bands): from 4 s (59 irreducible k-points) to 5 s (426 irreducible k-points) on 4 vCPUs (AMD EPYC), summing to 13 s.", "Together these used 52 vCPU-minutes."]}}